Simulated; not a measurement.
{"formula": "Au5SiSb", "space_group": "P4/mmm", "property": "Mössbauer parameters", "of": {"nucleus": "121Sb"}, "method": {"name": "r²SCAN", "program": "dft", "known_error": "In our tests its isomer shifts missed 16 measured ones by 0.5 mm/s on average, and its quadrupole couplings missed 83 measured ones of various elements, three of them Sb's, by 10% in the median."}, "notes": ["The parameters are for atoms at rest. Velocities are for the γ ray of 37.13 keV. The coupling is eQVzz, for the ground level's tabulated quadrupole moment Q of −543 mb (Stone, IAEA, INDC(NDS)-0833, 2021).", "The isomer shift is against InSb, from the density at the nucleus by a straight line that is fitted to the measured shifts of 16 sites. In our tests that line put InSb itself at +0.47 mm/s, and not at zero. How well it ranks similar crystals hasn't been tested.", "Spin–orbit coupling is left out, which can move the gradients at and beside Au and Sb. In our tests it moved some heavy elements' by next to nothing, and Bi's in Bi₂Se₃ by over half."], "caution": "Some of these results are doubtful; see the notes after them.", "structure": {"cell": {"a": 4.328, "c": 7.029}, "sites": [["Au", "1a", 0, 0, 0], ["Au", "4i", 0, 0.5, 0.2985], ["Si", "1b", 0, 0, 0.5], ["Sb", "1c", 0.5, 0.5, 0]], "relaxed_in": "r²SCAN", "starting_structure": "a calculated one from the Alexandria database"}, "values": {"sites": {"Sb": {"isomer_shift_mm_per_s": -4.46, "quadrupole_coupling_mm_per_s": 1.93, "Vzz_1e21_V_per_m2": -4.41, "asymmetry": 0, "Vzz_axis": "along c"}}}, "ground_state": {"method": "r²SCAN", "program": "dft", "energy_above_hull_meV_per_atom": 83, "magnetic_order": "none"}, "notes_on_the_results": {"notes": ["At Sb, a coarser mesh of k-points changes the quadrupole coupling by 0.20 mm/s.", "By Löwdin's projections, Sb's valence shell holds 1.91 s and 3.54 p electrons, of which the p orbital along the axis of Vzz holds 1.22 electrons, and the two across it 1.16 each on average. These counts move charge from anions to cations, so they compare only between sites with like neighbours, and to about 0.03 electron. In our tests an imbalance of under 0.2 electron followed the gradient poorly. In a few test crystals an s electron was worth about −19 mm/s of shift, and a p electron +1."]}, "run_times": {"this_property": ["r²SCAN single point with electric field gradients (7 atoms, 3,072 k-points): 13 s on 16 vCPUs (AMD EPYC).", "r²SCAN single point with electric field gradients (7 atoms, 1,440 k-points): 21 s on 4 vCPUs (AMD EPYC).", "r²SCAN single point (7 atoms, 640 k-points): 18 s on 4 vCPUs (AMD EPYC).", "Together these used 6.1 vCPU-minutes."]}}